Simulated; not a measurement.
{"formula": "Bi10Mo3O24", "space_group": "C2", "property": "surface energy and band edges", "of": {"face": "(3 1 -2)", "terminations": ["O (out of 6 O), with O (out of 4 O) at 0.16 Å, Mo at 0.77 Å, Bi4O (out of Bi4MoO) at 0.99 Å, O (out of 3 O) at 1.53 Å, 3 O (out of 4 O) at 1.70 Å, O at 1.83 Å, 2 O (out of 3 O) at 2.41 Å and 6 O at 3.14 Å beneath it as cut", "O (out of 3 O), with O (out of 4 O) at 0.64 Å, 2 O (out of 3 O) at 0.85 Å, O at 1.15 Å, Mo (out of Bi4MoO) at 1.49 Å, Bi6Mo at 1.78 Å, O at 2.08 Å, 3 O (out of 4 O) at 2.22 Å, 5 O (out of 6 O) at 2.49 Å and 3 O at 3.22 Å beneath it as cut"]}, "method": {"name": "r²SCAN on a slab", "program": "dft"}, "notes": ["The cut isn't flat, but goes round some atoms.", "The slab's two sides differ, so its energy and stress are their means, and any pair of numbers is in the order of the terminations.", "The slab is bare and stoichiometric. A learned potential (PET-OMat) chose its cut.", "The values leave out spin–orbit coupling.", "The remaining notes are on the crystal's structure and ground state.", "With spin–orbit coupling a gap in r²SCAN is usually too narrow, so it needn't be nearer the real one than the gap without."], "caution": "Some of these results are doubtful; see the notes after them.", "structure": {"cell": {"a": 23.734, "b": 5.658, "c": 8.729, "beta": 95.89}, "sites": [["Bi", "4c", 0.0367, 0.0003, 0.324], ["Bi", "4c", 0.0759, 0.5, 0.5907], ["Bi", "4c", 0.1483, 0.4789, 0.2475], ["Bi", "4c", 0.1929, 0.9182, 0.5458], ["Bi", "4c", 0.2397, 0.4764, 0.8126], ["Mo", "2a", 0, 0.5169, 0], ["Mo", "4c", 0.1265, 0.9575, 0.9251], ["O", "2b", 0, 0.2047, 0.5], ["O", "2b", 0, 0.7186, 0.5], ["O", "4c", 0.0102, 0.3472, 0.8353], ["O", "4c", 0.06, 0.6987, 0.0512], ["O", "4c", 0.0757, 0.892, 0.7666], ["O", "4c", 0.1029, 0.2669, 0.405], ["O", "4c", 0.1086, 0.1364, 0.0813], ["O", "4c", 0.1084, 0.7557, 0.4247], ["O", "4c", 0.171, 0.7153, 0.9892], ["O", "4c", 0.1757, 0.1386, 0.8372], ["O", "4c", 0.1757, 0.5725, 0.6438], ["O", "4c", 0.222, 0.7493, 0.3478], ["O", "4c", 0.2231, 0.2642, 0.313]], "relaxed_in": "r²SCAN", "starting_structure": "a calculated one from the Materials Project", "slab": {"atoms": 222, "thickness_A": 19.5, "surface_cell": {"a": 14.27, "b": 14.29, "gamma": 118.6}}}, "values": {"mean_surface_energy_J_per_m2": null, "ionisation_energy_eV": null, "electron_affinity_eV": null}, "ground_state": {"method": "r²SCAN", "program": "dft", "energy_above_hull_meV_per_atom": 0, "magnetic_order": "none"}, "notes_on_the_results": {"notes": ["As cut, the slab has an electric field inside, from a polar cut or from charge that passes between its sides, and it wasn't relaxed. Another termination of this face needn't have one. Such a field tilts a slab's levels, and makes its energy depend on its thickness. So its figures are unreliable, and none is given as a value.", "The cut breaks 6.7 Bi–O (2.17 to 2.59 Å) and 1.1 Mo–O (2.49 Å) bonds per nm², besides 11.2 Bi–O (2.70 to 3.03 Å) contacts, for the two new faces together.", "The remaining notes are on the crystal's structure and ground state.", "The ground state's band edges weren't searched for again with spin–orbit coupling, so its gap with that may be too wide.", "Without spin–orbit coupling, a wide gap in r²SCAN of an oxide of Bi is typically within about 10% of the measured edge of absorption."], "on_the_method": {"known_error": "None applies, since it gives no value."}}, "run_times": {"this_property": ["The learned potential PET-OMat, first guess at the structure, which DFT may not use (37 atoms): 12 s on 4 vCPUs (AMD EPYC).", "The learned potential PET-OMat, screening and relaxations of candidate slabs, 7 runs: from 11 s (at most 128 atoms) to 12 min (at most 128 atoms, 12 faces) on 16 vCPUs (AMD EPYC), summing to 35 min.", "r²SCAN single point, 19 runs: from 15 s (37 atoms, 6 k-points, cell with vacuum) to 10 min (111 atoms, 50 k-points, cell with vacuum) on 16 vCPUs, summing to 51 min.", "r²SCAN single point (222 atoms, 16 k-points, cell with vacuum): 12 min on 32 vCPUs (AMD EPYC).", "r²SCAN relaxation in a fixed cell, 2 runs (6 k-points, cell with vacuum): 35 s (37 atoms, 9 steps) and 61 s (74 atoms, 8 steps) on 16 vCPUs.", "r²SCAN single point with band energies (74 atoms, 12 k-points, bands at 29 k-points, cell with vacuum): 1.9 min on 16 vCPUs (AMD EPYC).", "r²SCAN single point with band energies, 2 runs (37 atoms, 15 k-points, bands at 1 k-point): 37 s each on 4 vCPUs (Intel Xeon).", "HSE06 single point with band energies (37 atoms, 15 k-points, bands at 4 k-points): 1.7 min on 16 vCPUs (AMD EPYC).", "HSE06 single point (37 atoms, 6 k-points, cell with vacuum): 13 min on 16 vCPUs (AMD EPYC).", "Together these used 34 vCPU-hours.", "These runs were for 6 cuts of its faces together."]}}